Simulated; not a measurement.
{"formula": "Ag2InGaTe4", "space_group": "I-4", "property": "relaxed structure and formation energy", "method": {"name": "r²SCAN+rVV10", "program": "dft", "known_error": "On compounds with a large volume per atom in our tests, it missed measured formation enthalpies by 0.06 eV per atom and volumes by 1.7% on average. Its competing phases and elements may have used any of our builds. Put on one zero, their energies agreed within 0.13 meV per atom in nine of ten, but about one magnetic run in fifty ended in another state."}, "notes": ["A learned potential took the relaxation's first steps, and DFT finished it. No distortion of lower symmetry was looked for, except any that an order of spins or orbitals brings, so the crystal may be unstable against one.", "The values with spin–orbit coupling rest on a further run, with no atom moved. All the others leave it out.", "The hull is built from a list of measured and predicted phases of these elements, in the same method. Most of those were relaxed by a learned potential and then loosely by DFT, which in a few left the potential's cell as it was.", "In our tests the cohesive energies of 22 transition metals missed by 0.4 eV per atom on average, and a compound carries its elements' errors in proportion.", "A label such as Ag1 counts that element's sites, in the structure's order.", "The formation energy is relative to fcc Ag, fcc In, α-Ga and trigonal Te.", "Our list of phases has no other structure of this formula, so none was compared.", "The relaxed crystal is itself among the listed phases, one from the Materials Project.", "r²SCAN+rVV10 puts Cu's and Ag's filled d levels too high, so such a compound's gap is typically 0.6 to 1.1 eV too narrow, and can close.", "With spin–orbit coupling a gap in r²SCAN+rVV10 is usually too narrow, so it needn't be nearer the real one than the gap without."], "caution": "Some of these results are doubtful; see the notes after them.", "values": {"formation_energy_eV_per_atom": -0.312, "energy_above_hull_meV_per_atom": 2, "cohesive_energy_eV_per_atom": 3.07, "band_gap_eV": 0.69, "gap_is_direct": true, "least_direct_gap_eV": 0.69, "density_g_per_cm3": 5.95, "volume_Å3_per_atom": 31.77, "magnetic_order": "none", "formation_energy_with_spin_orbit_eV_per_atom": -0.305, "band_gap_with_spin_orbit_eV": 0.5, "least_direct_gap_with_spin_orbit_eV": 0.5, "dimensions_of_bonding": 3, "is_polar": false, "nearest_neighbours_Å": {"Ga–Te": 2.63, "Ag–Te": 2.76, "In–Te": 2.8}, "neighbours": {"Ag1": "4 Te at 2.76 Å [AgTe₄ tetrahedron]", "Ag2": "4 Te at 2.78 Å [AgTe₄ tetrahedron, angles 107 to 115°]", "In": "4 Te at 2.80 Å [InTe₄ tetrahedron]", "Ga": "4 Te at 2.63 Å [GaTe₄ tetrahedron]", "Te": "1 Ga at 2.63 Å, 2 Ag at 2.76 and 2.78 Å and 1 In at 2.80 Å"}, "lowest_mixture_of_other_formulas": [{"formula": "AgGaTe2", "space_group": "I-42d", "share_of_atoms": 0.5, "formation_energy_eV_per_atom": -0.301, "structure_is_from": "the Materials Project"}, {"formula": "AgInTe2", "space_group": "I-42d", "share_of_atoms": 0.5, "formation_energy_eV_per_atom": -0.325, "structure_is_from": "the Materials Project"}], "energy_above_that_mixture_meV_per_atom": 2}, "measured": ["Measured on AgGa0.5In0.5Te2 (alloy, I-42d): band gap 1.12 eV (film, 295 K, optical absorption edge).", "Measured on AgGa0.5In0.5Te2 (alloy, I-42d): band gap 1.14 eV (film, optical absorption).", "Measured on AgGa0.5In0.5Te2 (alloy, I-42d): band gap 1.16 eV (film, 295 K, optical absorption edge)."], "structure": {"cell": {"a": 6.398, "c": 12.418}, "sites": [["Ag", "2a", 0, 0, 0], ["Ag", "2c", 0, 0.5, 0.25], ["In", "2b", 0, 0, 0.5], ["Ga", "2d", 0, 0.5, 0.75], ["Te", "8g", 0.2373, 0.2573, 0.8697]], "relaxed_in": "r²SCAN+rVV10", "before_relaxation": {"source": "a calculated one from the Materials Project", "space_group": "I-4", "cell": {"a": 6.503, "c": 12.625}, "sites": [["Ag", "2a", 0, 0, 0], ["Ag", "2c", 0, 0.5, 0.25], ["In", "2b", 0, 0, 0.5], ["Ga", "2d", 0, 0.5, 0.75], ["Te", "8g", 0.2385, 0.2569, 0.8699]]}}, "notes_on_the_results": {"notes": ["With a gap as narrow as this crystal's, r²SCAN+rVV10 can put the wrong valley lowest, as it does in Ge.", "Through its 4 Te, each Ag shares corners with 4 Ag (Ag–Te–Ag 107°), 4 In and 4 Ga. Through its 4 Te, In shares corners with 8 Ag and 4 Ga. Through its 4 Te, Ga shares corners with 8 Ag and 4 In.", "No moments survive from a start with parallel spins.", "The band gap is direct, at Γ."]}, "run_times": {"relaxation_and_ground_state": ["r²SCAN+rVV10 single point, 4 runs (8 atoms): from 6 s (4×4×4 k-mesh) to 54 s (6×6×6 k-mesh) on 4 vCPUs, summing to 84 s.", "r²SCAN+rVV10 relaxation (8 atoms, 75 k-points, 5 steps): 10 s on 4 vCPUs (AMD EPYC 9R45).", "r²SCAN+rVV10 single point with band energies, 2 runs (8 atoms, 5×5×5 k-mesh): 8 s (bands at 3 k-points) and 40 s (bands at 80 k-points) on 4 vCPUs.", "r²SCAN+rVV10+SOC single point with band energies, 2 runs (8 atoms, 4×4×4 k-mesh): 26 s (with a search for the band edges over many further k-points) and 50 s (bands at 9 k-points) on 4 vCPUs (Intel Xeon 6975P-C).", "Together these used 15 vCPU-minutes."]}}